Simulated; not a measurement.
{"formula": "CsPbCl3", "space_group": "Pm-3m", "property": "the elastic constants, and the bulk, shear and Young's moduli", "method": {"name": "small strains, starting from the crystal as relaxed in PBEsol", "program": "our DFT code", "run_in": "PBEsol", "as_run": ["Our DFT code strained the relaxed crystal, in PBEsol."], "in_general": "The cell is strained slightly along each independent direction, its atoms are relaxed, and the elastic constants are read from the stresses, in the ground state's own method and magnetic order. The moduli are Hill's means for a dense polycrystal at 0 K. They say how a perfect crystal gives at first, and nothing of when it yields or breaks. Our DFT code, VASP or ABINIT gives the forces and stresses, and our own scripts fit the constants to them. Outside our DFT code they also relax the atoms, and they correct VASP's stress for its cutoff."}, "notes": ["Our DFT code strained the relaxed crystal, in PBEsol."], "caution": "Some of these results are doubtful; see the notes after them.", "values": {"bulk_modulus_in_GPa": 25, "shear_modulus_in_GPa": 10, "Young's_modulus_in_GPa": 26}, "structure": {"cell": {"a": 5.618}, "sites": [["Cs", "1a", 0, 0, 0], ["Pb", "1b", 0.5, 0.5, 0.5], ["Cl", "3c", 0, 0.5, 0.5]], "relaxed_in": "PBEsol", "starting_structure": "a calculated one from the Materials Project"}, "notes_on_the_results": {"notes": ["Elastic constants in GPa (atoms relaxed under strains of about 1%): C₁₁ = 58.5, C₁₂ = 8.0, C₄₄ = 4.8.", "A polycrystal, by Hill's mean: bulk modulus 24.8 GPa, shear modulus 10.0 GPa, Young's modulus 26.4 GPa, Poisson's ratio 0.32. The crystal is so anisotropic that the mean is only a rough guide, since Reuss's and Voigt's bounds put the shear modulus between 7.0 and 13.0 GPa."]}, "run_times": {"this_calculation": ["Our DFT code, PBEsol relaxation in a fixed cell for the elastic constants, 2 runs (5 atoms, 5×5×5 k-mesh, 1 step): 2 s each on 4 vCPUs (AMD EPYC)."]}}